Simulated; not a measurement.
{"formula": "HgNiGe2O6", "space_group": "C2/c", "property": "electric field gradients and quadrupole couplings", "method": {"name": "r²SCAN+U (U = 2.4 eV on Ni)", "program": "our DFT code", "known_error": "These runs use our DFT code's usual PAW data, as the ground state did."}, "notes": ["The gradients are for atoms at rest. Vzz is the tensor's principal value of largest size. A coupling is the size of eQVzz/h, for the isotope's tabulated quadrupole moment Q (Stone, IAEA, INDC(NDS)-0833, 2021). A site's number counts its element's sites in the structure's order.", "Spin–orbit coupling is left out, which can move the gradients at and beside Hg. In our tests it moved some heavy elements' by next to nothing, and Bi's in Bi₂Se₃ by over half.", "We haven't compared a gradient at Hg with measurement, so the known error doesn't cover it.", "The gradients are those of the magnetic state, whose order, uneven filling of the orbitals or slight distortion can give a site a gradient or an asymmetry that the structure's symmetry forbids. Where it makes a site's atoms differ, the largest is given. An NQR line leaves out the hyperfine field of that order, which would split it.", "The remaining notes are on the crystal's structure and ground state.", "In our tests on oxides of divalent Mn or Ni, the gap in r²SCAN with a U was mostly too narrow, by up to 1.8 eV.", "r²SCAN+U can choose the wrong magnetic order, or give one to a crystal that really has none."], "values": {"sites": {"Hg": {"Vzz_1e21_V_per_m2": -34.5, "asymmetry": 0.24, "Vzz_axis": "towards a neighbouring O", "isotope": "201Hg", "quadrupole_coupling_size_MHz": 323, "highest_NQR_line_MHz": 163}, "Ni": {"Vzz_1e21_V_per_m2": -4.75, "asymmetry": 0.11, "isotope": "61Ni", "quadrupole_coupling_size_MHz": 18.6, "highest_NQR_line_MHz": 9.32}, "Ge": {"Vzz_1e21_V_per_m2": -8.38, "asymmetry": 0.29, "isotope": "73Ge", "quadrupole_coupling_size_MHz": 39.7, "highest_NQR_line_MHz": 6.58}, "O1": {"Vzz_1e21_V_per_m2": 8.91, "asymmetry": 0.3, "isotope": "17O", "quadrupole_coupling_size_MHz": 5.52, "highest_NQR_line_MHz": 1.63}, "O2": {"Vzz_1e21_V_per_m2": -10.1, "asymmetry": 0.72, "isotope": "17O", "quadrupole_coupling_size_MHz": 6.24, "highest_NQR_line_MHz": 1.73}, "O3": {"Vzz_1e21_V_per_m2": 10.4, "asymmetry": 0.59, "isotope": "17O", "quadrupole_coupling_size_MHz": 6.44, "highest_NQR_line_MHz": 1.82}}}, "structure": {"cell": {"a": 10.143, "b": 9.274, "c": 5.479, "beta": 108.16}, "sites": [["Hg", "4e", 0, 0.2178, 0.25], ["Ni", "4e", 0, 0.5888, 0.25], ["Ge", "8f", 0.2065, 0.0889, 0.7672], ["O", "8f", 0.1139, 0.425, 0.1263], ["O", "8f", 0.1278, 0.2527, 0.647], ["O", "8f", 0.1383, 0.0373, 0.0143]], "relaxed_in": "r²SCAN+U (U = 2.4 eV on Ni)", "starting_structure": "a calculated one from the Alexandria database"}, "ground_state": {"method": "r²SCAN+U", "program": "our DFT code", "energy_above_hull_meV_per_atom": 30, "magnetic_order": "antiferromagnetic"}, "notes_on_the_results": {"notes": ["The gradient at Ni is less sure than the known error says. In our repeats of gradients over 0.3 × 10²¹ V/m² that passed our other checks, our DFT code's and VASP's sizes differed by over a quarter at 17 of 48 sites of Ni, against 4% of the sites of most other elements."]}, "run_times": {"this_property": ["Our DFT code, r²SCAN+U single point with electric field gradients (20 atoms, 168 k-points, spin-polarised): 6.6 min on 4 vCPUs (Intel Xeon)."]}}